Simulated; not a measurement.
{"title": "Co-reactant's ligand exchange, on α-cristobalite SiO₂(101) with 4.9 single silanols per nm²: first Mn(iPr-amd)₂ binds at O–H and loses iPr-amd as HiPr-amd; and in this step H₂S replaces the grafted group's iPr-amd with SH, releasing HiPr-amd", "sort": "co-reactant's ligand exchange", "process": "Steps of this sort occur in a co-reactant's half-cycle of atomic layer deposition. These molecules and this surface are one of many combinations that were calculated for comparison, and need not be a working process.", "equation": "O–Mn(iPr-amd)* + H₂S → O–Mn(SH)* + HiPr-amd", "notation": "A star marks what is bound to the surface. The atoms before a grafted atom count the surface's hydrogens that its ligands have taken, and it may be bonded to more. iPr-amd is N,N'-diisopropylacetamidinato.", "surface": "α-cristobalite SiO₂(101) with 4.9 single silanols per nm², carrying the product of O–H* + Mn(iPr-amd)₂ → O–Mn(iPr-amd)* + HiPr-amd. Its Mn atom is bonded to one O and one OH of the face's own", "molecules": ["Mn(iPr-amd)₂, bis(N,N'-diisopropylacetamidinato)manganese", "H₂S, hydrogen sulfide", "HiPr-amd, N,N'-diisopropylacetamidine"], "series": [{"series": "on α-cristobalite SiO₂(101) with 4.9 single silanols per nm²: first M(iPr-amd)₂ binds at O–H and loses iPr-amd as HiPr-amd; and in this step H₂S replaces the grafted group's iPr-amd with SH, releasing HiPr-amd", "what_changes": "the central atom M", "here": "Mn"}, {"series": "on α-cristobalite SiO₂(101) with 4.9 single silanols per nm²: first MnL₂ binds at O–H and loses L as HL; and in this step H₂S replaces the grafted group's L with SH, releasing HL", "what_changes": "the ligand L", "here": "iPr-amd"}, {"series": "on α-cristobalite SiO₂(101) with 4.9 single silanols per nm²: first Mn(iPr-amd)₂ binds at O–H and loses iPr-amd as HiPr-amd; and in this step HY replaces the grafted group's iPr-amd with Y, releasing HiPr-amd", "what_changes": "the molecule HY", "here": "H₂S"}], "method": {"slab": "The slab was cut from the bulk crystal, with two sheets of tetrahedra. Its lowest layers are held at the bulk's places, and their cut bonds are capped with H. Its top was annealed with the learned potential PET-MAD-S 1.6, and r²SCAN+rVV10 then chose among several forms. The cell has r²SCAN+rVV10's own lattice constants. For this record DFT relaxed all but the 40 held atoms of the slab's 139 (MnSi₃₂C₈H₃₂N₂O₆₄), in a periodic cell of 12.86 by 12.86 Å at 99° (1.63 nm²) that is 27.5 Å high.", "dft": "Plane-wave PAW DFT in our DFT code, with a cutoff of 540 eV (around which the plane waves fade out), the Γ point alone, Gaussian smearing of 0.01 eV and a dipole correction. Each gas is one molecule in a box, at the same cutoff. Structures were converged on r²SCAN+rVV10's own forces, to 0.03 eV/Å unless a doubt says otherwise, by our optimiser, in which a learned potential only chooses the next point. Each energy is then a single point with a search for lower electronic states, magnetic ones included. The values in HSE06-D3(BJ), rev-vdW-DF2, RPBE and ωB97M-V are such single points on r²SCAN+rVV10's structures, and not those methods' own minima or saddles. RPBE has no dispersion term, so can put a state that dispersion binds, as it does a large adsorbed molecule, far too high.", "search": "Paths were searched with the potential PET-MAD (PET-MAD-S 1.6, learned from r²SCAN without spin), with D3(BJ) added. From 6 choices of reacting atoms it relaxed 199 poses with the bonds half made, tried to climb from 32 of them to saddles, and drove the bonds from 20 other starts, and found 31 paths, repeats included. The choices were of these sorts: at the grafted Mn, with the molecule's hydrogen going straight to the iPr-amd; at the grafted Mn, with the molecule's proton passed on by an OH bonded to one Si; at the grafted Mn, with the molecule's proton passed on by an OH bonded to one Mn and one Si. A second learned potential made 164 further searches for saddles and relaxed 200 poses of the adsorbed gas. 7 of the lowest paths were then tried in DFT. The record gives one that runs downhill from the gas if there is one, and otherwise the lowest, preferring those without side reactions. Each saddle has a negative curvature in DFT, and was followed down on both sides. A lower path, or another reaction altogether, may exist. Any barrier between the gas and the path's start wasn't searched for in DFT.", "zero_point_terms": "They are harmonic, from the vibrations of 14 atoms at and around the reacting bonds, with all the others held. Each is for r²SCAN+rVV10's own states, and needn't suit a method whose value is between others. None is given for a value whose free molecule isn't wholly among those atoms.", "warnings": "The optimiser's points go through the program's interface for dynamics, which can warn of a trajectory's energy whenever the search jumps to an unrelated structure. A real change of electronic state at a given structure shows against its single point, and is then listed as a doubt."}, "known_errors": ["This sort of step missed our check against measurements. Against 4 measured apparent activation energies, of silanes with silica's OH and of water with Al–CH₃, with zero-point terms added, r²SCAN+rVV10 was off by 0.27 eV on average (31% of their mean size), and too low in 2. On the same structures the error was 0.26 eV (30%) in HSE06-D3(BJ), 0.28 eV (33%) in rev-vdW-DF2, 0.48 eV (56%) in RPBE. Of 5 differences over 0.3 eV between those cases, r²SCAN+rVV10 had the right sign in 3, and was off by 0.45 eV (55%) on average. One reference was measured in supercritical CO₂, and one is our slope through two measured rates. No barrier of a metal precursor, or on a nitride, was checked. As a rough test of energies, one molecule's ligand exchanges in r²SCAN+rVV10 released this share of a whole cycle's measured heat, which includes the film's condensation: 72% for Al₂O₃.", "In 97 random steps of this kind, searched with one potential, a second search with twice the tries found a path more than 0.1 eV lower, or one with no barrier, in 16, where barriers averaged 0.9 eV. Three slower ones hadn't ended, and neither search can find a mechanism that wasn't among its routes.", "On our structures, mostly of non-metals, VASP's single points repeated 133 of r²SCAN+rVV10's barriers to 0.008 eV on average (1% of their mean size), and 159 reaction energies to 0.012 eV (1%). A finer k-mesh moved such values by under 0.01 eV on average (under 1%), and by 0.17 eV at most.", "Energies are electronic ones, extrapolated to no smearing, with no zero-point, thermal or entropy terms and no spin–orbit coupling. They hold for this slab and coverage, and the slab's size wasn't varied for this case."], "doubts": ["Some of these results are doubtful; see the notes after them."], "reacting_bonds": {"site_and_mechanism": "at the grafted Mn, with the molecule's hydrogen going straight to the iPr-amd", "bonds_to_form": ["H141–N116", "Mn112–S140"], "bonds_to_break": ["S140–H141"], "bonds_free_to_break_or_stay": ["Mn112–N116", "Mn112–N119"]}, "outcome": "One saddle was found on the path. The path's largest rise is from the path's end to the products apart.", "values": [{"quantity": "barrier", "definition": "The energy of the saddle less that of the adsorbed complex. The path itself starts 0.06 eV above the latter, and no barrier between those two was calculated.", "eV": {"r²SCAN+rVV10": 0.18, "HSE06-D3(BJ)": 0.22, "rev-vdW-DF2": 0.22, "RPBE": 0.32, "ωB97M-V": 0.27}, "agreement": "The slab's 4 methods with dispersion span 0.09 eV, or 50% of r²SCAN+rVV10's value.", "zero_point_term_to_add_eV": {"r²SCAN+rVV10": -0.04}}, {"quantity": "saddle's energy from the gas", "definition": "The energy of the saddle less that of the reactants apart. It's negative where the saddle lies below the gas's level.", "eV": {"r²SCAN+rVV10": -0.28, "HSE06-D3(BJ)": -0.25, "rev-vdW-DF2": -0.21, "RPBE": 0.22, "ωB97M-V": -0.14}, "agreement": "The slab's 4 methods with dispersion agree on the sign, and span 0.14 eV, or 50% of r²SCAN+rVV10's value. RPBE, without dispersion, has the opposite sign to r²SCAN+rVV10.", "zero_point_term_to_add_eV": {"r²SCAN+rVV10": 0.04}}, {"quantity": "reverse barrier", "definition": "The energy of the saddle less that of the path's end.", "eV": {"r²SCAN+rVV10": 1.22, "HSE06-D3(BJ)": 1.3, "rev-vdW-DF2": 1.15, "RPBE": 1.11, "ωB97M-V": 1.33}, "agreement": "The slab's 4 methods with dispersion span 0.18 eV, or 15% of r²SCAN+rVV10's value.", "zero_point_term_to_add_eV": {"r²SCAN+rVV10": -0.15}}, {"quantity": "largest rise", "definition": "Each method's own largest rise from one state to a later one, between the reactants and the products, among the states that it calculated. In r²SCAN+rVV10 it's from the path's end to the products apart.", "eV": {"r²SCAN+rVV10": 1.89, "HSE06-D3(BJ)": 1.91, "rev-vdW-DF2": 1.72, "RPBE": 0.44, "ωB97M-V": 1.88}, "agreement": "The slab's 4 methods with dispersion span 0.19 eV, or 10% of r²SCAN+rVV10's value."}, {"quantity": "adsorption energy", "definition": "The energy of the adsorbed complex less that of the reactants apart. It's negative where the gas binds, before it reacts. Only places near the reacting sites were searched.", "eV": {"r²SCAN+rVV10": -0.46, "HSE06-D3(BJ)": -0.47, "rev-vdW-DF2": -0.43, "RPBE": -0.11, "ωB97M-V": -0.42}, "agreement": "The slab's 4 methods with dispersion agree on the sign, and span 0.05 eV, or 11% of r²SCAN+rVV10's value. RPBE, without dispersion, has the same sign as r²SCAN+rVV10.", "zero_point_term_to_add_eV": {"r²SCAN+rVV10": 0.07}}, {"quantity": "reaction energy", "definition": "The energy of the products apart less that of the reactants apart. It's negative where the step releases energy. The surface after was relaxed from this path's end, and may not be in its lowest form.", "eV": {"r²SCAN+rVV10": 0.39, "HSE06-D3(BJ)": 0.36, "rev-vdW-DF2": 0.36, "RPBE": -0.45, "ωB97M-V": 0.41}, "agreement": "The slab's 4 methods with dispersion agree on the sign, and span 0.05 eV, or 13% of r²SCAN+rVV10's value. RPBE, without dispersion, has the opposite sign to r²SCAN+rVV10."}, {"quantity": "reaction energy to the lowest product found", "definition": "The same equation's energy, to the lowest product of a separate search over sites and conformers, which a learned potential proposed and DFT relaxed. No path to that product was calculated. This case's series take this value. Its route or site, before it relaxed: at the grafted Mn, with the molecule's hydrogen going straight to the iPr-amd. In it Mn112 is bonded to O105, O97 and S140; S140 is bonded to H142 and Mn112.", "eV": {"r²SCAN+rVV10": 0.2, "HSE06-D3(BJ)": 0.15, "rev-vdW-DF2": 0.15, "RPBE": -0.57, "ωB97M-V": 0.22}, "agreement": "The slab's 4 methods with dispersion agree on the sign, and span 0.07 eV, or 35% of r²SCAN+rVV10's value. RPBE, without dispersion, has the opposite sign to r²SCAN+rVV10."}, {"quantity": "reaction energy before anything leaves", "definition": "The energy of the path's end less that of the reactants apart.", "eV": {"r²SCAN+rVV10": -1.49, "HSE06-D3(BJ)": -1.55, "rev-vdW-DF2": -1.36, "RPBE": -0.89, "ωB97M-V": -1.47}, "agreement": "The slab's 4 methods with dispersion agree on the sign, and span 0.19 eV, or 13% of r²SCAN+rVV10's value. RPBE, without dispersion, has the same sign as r²SCAN+rVV10.", "zero_point_term_to_add_eV": {"r²SCAN+rVV10": 0.19}}, {"quantity": "desorption energy of what leaves", "definition": "The energy of the products apart less that of the path's end. It includes the surface's relaxation afterwards, and no barrier to it was searched for.", "eV": {"r²SCAN+rVV10": 1.89, "HSE06-D3(BJ)": 1.91, "rev-vdW-DF2": 1.72, "RPBE": 0.44, "ωB97M-V": 1.88}, "agreement": "The slab's 4 methods with dispersion agree on the sign, and span 0.19 eV, or 10% of r²SCAN+rVV10's value. RPBE, without dispersion, has the same sign as r²SCAN+rVV10."}], "rate_constants": {"about": "log₁₀ of rates in s⁻¹ over one saddle at one site, by harmonic transition-state theory. Each takes its method's energies, and r²SCAN+rVV10's quantum vibrations of the atoms that the zero-point terms cover, with those under 50 cm⁻¹ raised to that. The spread is that of the methods with dispersion. It isn't the whole error, since tunnelling, other paths, anharmonic motion and the other atoms' entropy are left out. None is given where a barrier is too low for the theory, or from a molecule that the method binds by under 3kT. They haven't been checked against measurements, and aren't rates of growth or etching.", "tables": [{"of": "From the gas over the saddle. It's for a free site and an ideal gas at 1 Torr, and holds while adsorbed molecules mostly desorb again. None is given where they would mostly fill the site. The products lie above this saddle, so the whole step can be far slower.", "rates": [{"celsius": 100, "log10_per_second": {"r²SCAN+rVV10": null, "HSE06-D3(BJ)": 4.9, "rev-vdW-DF2": 4.5, "RPBE": -1.3, "ωB97M-V": 3.5}}, {"celsius": 200, "log10_per_second": {"r²SCAN+rVV10": 4.6, "HSE06-D3(BJ)": 4.3, "rev-vdW-DF2": 3.9, "RPBE": -0.6, "ωB97M-V": 3.2}, "spread_in_decades": 1.4}, {"celsius": 300, "log10_per_second": {"r²SCAN+rVV10": 4.2, "HSE06-D3(BJ)": 3.9, "rev-vdW-DF2": 3.6, "RPBE": -0.2, "ωB97M-V": 3.0}, "spread_in_decades": 1.2}, {"celsius": 400, "log10_per_second": {"r²SCAN+rVV10": 3.9, "HSE06-D3(BJ)": 3.7, "rev-vdW-DF2": 3.4, "RPBE": 0.2, "ωB97M-V": 2.9}, "spread_in_decades": 1.0}]}, {"of": "From the adsorbed complex over the saddle. The molecule can desorb instead, so this doesn't rank gases by how readily they react. The products lie above this saddle, so the whole step can be far slower.", "rates": [{"celsius": 100, "log10_per_second": {"r²SCAN+rVV10": 10.3, "HSE06-D3(BJ)": 9.8, "rev-vdW-DF2": 9.8, "RPBE": null, "ωB97M-V": 9.1}, "spread_in_decades": 1.2}, {"celsius": 200, "log10_per_second": {"r²SCAN+rVV10": 10.7, "HSE06-D3(BJ)": 10.3, "rev-vdW-DF2": 10.3, "RPBE": null, "ωB97M-V": 9.8}, "spread_in_decades": 0.9}, {"celsius": 300, "log10_per_second": {"r²SCAN+rVV10": 11.0, "HSE06-D3(BJ)": 10.6, "rev-vdW-DF2": 10.6, "RPBE": null, "ωB97M-V": 10.2}, "spread_in_decades": 0.8}, {"celsius": 400, "log10_per_second": {"r²SCAN+rVV10": 11.2, "HSE06-D3(BJ)": 10.9, "rev-vdW-DF2": 10.9, "RPBE": null, "ωB97M-V": 10.5}, "spread_in_decades": 0.7}]}, {"of": "Backwards from the path's end over the saddle. The molecule can desorb instead, so this doesn't rank gases by how readily they react.", "rates": [{"celsius": 100, "log10_per_second": {"r²SCAN+rVV10": -1.5, "HSE06-D3(BJ)": -2.6, "rev-vdW-DF2": -0.6, "RPBE": 0.0, "ωB97M-V": -3.0}, "spread_in_decades": 2.4}, {"celsius": 200, "log10_per_second": {"r²SCAN+rVV10": 1.6, "HSE06-D3(BJ)": 0.7, "rev-vdW-DF2": 2.3, "RPBE": 2.8, "ωB97M-V": 0.4}, "spread_in_decades": 1.9}, {"celsius": 300, "log10_per_second": {"r²SCAN+rVV10": 3.6, "HSE06-D3(BJ)": 2.9, "rev-vdW-DF2": 4.2, "RPBE": 4.6, "ωB97M-V": 2.6}, "spread_in_decades": 1.6}, {"celsius": 400, "log10_per_second": {"r²SCAN+rVV10": 5.0, "HSE06-D3(BJ)": 4.4, "rev-vdW-DF2": 5.5, "RPBE": 5.9, "ωB97M-V": 4.2}, "spread_in_decades": 1.3}]}]}, "states": {"about": "All of these are r²SCAN+rVV10's, unless a key names another method. An atom's number is its place in the cell, and a bonded neighbour is any atom within about 1.3 times the sum of the covalent radii, which at a saddle can be a mere contact. Energies count from the surface before the step, with any arriving gas far away. An imaginary wavenumber is from DFT's curvature along a direction that the optimiser's model gave, so its size is a lower limit. Stiff vibrations are the harmonic ones above 1300 cm⁻¹, of the atoms around the reacting bonds alone. Atoms' moments are Hirshfeld's. A slab's gap and edges are those of the whole thin slab at its k-points, surface states and underside included, so they aren't the material's own. Where a molecule has no bound empty level, its LUMO is a state of its box. The dipole is the whole cell's, and is positive where its positive end is on top.", "in_order": [{"state": "the surface before the step", "is": "a minimum", "lengths_Å": {"Mn112–N116": 2.12, "Mn112–N119": 2.11}, "stiff_vibrations_per_cm": [1327, 1339, 1418, 1496, 2941, 2987, 3758], "bonded_neighbours_Å": {"Mn112": "O105 1.93, O98 2.24, N119 2.11, N116 2.12", "N116": "C117 1.35, C114 1.47, Mn112 2.12", "N119": "C117 1.32, C120 1.46, Mn112 2.11"}, "bader_charges_e": {"Mn112": 1.44, "N116": -1.3, "N119": -1.33}, "moments_muB": {"cell": 5.0, "Mn112": 4.6}, "gap_eV": {"r²SCAN+rVV10": 3.19, "HSE06-D3(BJ)": 4.58}, "band_edges_from_the_vacuum_eV": {"r²SCAN+rVV10": {"highest_filled": -4.6, "lowest_empty": -1.41}, "HSE06-D3(BJ)": {"highest_filled": -5.56, "lowest_empty": -0.98}}, "dipole_e_Å": 0.64}, {"state": "the arriving gas", "is": "a molecule of H₂S", "lengths_Å": {"S140–H141": 1.34}, "stiff_vibrations_per_cm": [2703, 2716], "bonded_neighbours_Å": {"S140": "H142 1.34, H141 1.34", "H141": "S140 1.34"}, "bader_charges_e": {"S140": 0.05, "H141": -0.03}, "homo_lumo_gap_eV": {"r²SCAN+rVV10": 6.17, "HSE06-D3(BJ)": 6.44}}, {"state": "the adsorbed complex", "is": "a minimum off the path, the lowest that was found with the gas whole, which may lie at another site", "energy_eV": -0.46, "lengths_Å": {"S140–H141": 1.35, "S140–Mn112": 2.64, "H142–O97": 2.05}, "bonded_neighbours_Å": {"O97": "H101 0.97, Si73 1.63", "Mn112": "O105 1.90, N116 2.09, N119 2.19, S140 2.64", "S140": "H141 1.35, H142 1.35, Mn112 2.64", "H141": "S140 1.35", "H142": "S140 1.35"}, "bader_charges_e": {"O97": -1.45, "Mn112": 1.42, "S140": -0.08, "H141": 0.03, "H142": 0.1, "sum over the atoms from the gas": 0.06}, "moments_muB": {"cell": 5.0, "Mn112": 4.55}, "gap_eV": {"r²SCAN+rVV10": 3.12, "HSE06-D3(BJ)": 4.5}, "dipole_e_Å": 0.68, "other_bonds_since_the_reactants": "O98–Mn112 parted"}, {"state": "the path's start", "is": "a minimum", "energy_eV": -0.39, "lengths_Å": {"H141–N116": 3.7, "Mn112–S140": 2.65, "S140–H141": 1.34, "Mn112–N116": 2.11, "Mn112–N119": 2.13}, "other_bonds_since_the_reactants": "O98–Mn112 parted"}, {"state": "the saddle", "is": "a saddle", "energy_eV": -0.28, "lengths_Å": {"H141–N116": 1.66, "Mn112–S140": 2.62, "S140–H141": 1.45, "Mn112–N116": 2.38, "Mn112–N119": 2.09}, "angles_deg": {"S140–H141–N116": 160, "Mn112–N116–H141": 65, "H141–S140–Mn112": 59, "N116–Mn112–S140": 75, "N119–Mn112–S140": 98}, "imaginary_wavenumber_per_cm": 137, "bonded_neighbours_Å": {"Mn112": "O105 1.90, N119 2.09, N116 2.38, S140 2.62", "N116": "C117 1.32, C114 1.46, Mn112 2.38", "N119": "C117 1.35, C120 1.47, Mn112 2.09", "S140": "H142 1.34, H141 1.45, Mn112 2.62", "H141": "S140 1.45"}, "bader_charges_e": {"Mn112": 1.44, "N116": -1.28, "N119": -1.31, "S140": -0.27, "H141": 0.22}, "moments_muB": {"cell": 5.0, "Mn112": 4.56}, "gap_eV": {"r²SCAN+rVV10": 3.46, "HSE06-D3(BJ)": 4.82}, "dipole_e_Å": 0.46, "other_bonds_since_the_reactants": "O98–Mn112 parted"}, {"state": "the path's end", "is": "a minimum", "energy_eV": -1.49, "lengths_Å": {"H141–N116": 1.03, "Mn112–S140": 2.37, "S140–H141": 4.39, "Mn112–N116": 3.12, "Mn112–N119": 2.17}, "bonded_neighbours_Å": {"Mn112": "O105 1.96, O97 2.26, N119 2.17, S140 2.37", "N116": "H141 1.03, C117 1.34, C114 1.47", "N119": "C117 1.33, C120 1.48, Mn112 2.17", "S140": "H142 1.35, Mn112 2.37", "H141": "N116 1.03"}, "bader_charges_e": {"Mn112": 1.4, "N116": -1.29, "N119": -1.29, "S140": -0.62, "H141": 0.49}, "moments_muB": {"cell": 5.0, "Mn112": 4.55}, "gap_eV": {"r²SCAN+rVV10": 3.32, "HSE06-D3(BJ)": 4.64}, "dipole_e_Å": 0.47, "other_bonds_since_the_reactants": "O97–Mn112 formed, and O98–Mn112 parted"}, {"state": "the surface after the step", "is": "a minimum", "lengths_Å": {"Mn112–S140": 2.3}, "stiff_vibrations_per_cm": [2679, 3734], "bonded_neighbours_Å": {"Mn112": "O105 1.90, O97 2.23, S140 2.30", "S140": "H142 1.34, Mn112 2.30"}, "bader_charges_e": {"Mn112": 1.37, "S140": -0.57}, "moments_muB": {"cell": 5.0, "Mn112": 4.66}, "gap_eV": {"r²SCAN+rVV10": 3.17, "HSE06-D3(BJ)": 4.37}, "band_edges_from_the_vacuum_eV": {"r²SCAN+rVV10": {"highest_filled": -6.06, "lowest_empty": -2.88}, "HSE06-D3(BJ)": {"highest_filled": -6.68, "lowest_empty": -2.31}}, "dipole_e_Å": -0.49, "other_bonds_since_the_reactants": "O97–Mn112 formed, and O98–Mn112 parted"}, {"state": "the leaving gas", "is": "a molecule of C₈H₁₈N₂", "lengths_Å": {"H141–N116": 1.01}, "stiff_vibrations_per_cm": [1349, 1366, 1513, 1669, 2943, 3055, 3608], "bonded_neighbours_Å": {"N116": "H141 1.01, C117 1.37, C114 1.46", "N119": "C117 1.28, C120 1.45", "H141": "N116 1.01"}, "bader_charges_e": {"N116": -1.21, "N119": -1.26, "H141": 0.38}, "homo_lumo_gap_eV": {"r²SCAN+rVV10": 4.92, "HSE06-D3(BJ)": 5.2}}]}, "structures": {"about": "Positions in Å of the reacting groups and the atoms that hold them, with the vacuum along +z. The slab is periodic in its plane, so two bonded atoms may be printed a cell apart. The minima and saddles are r²SCAN+rVV10's.", "the path's start": "O97 5.19 8.03 13.93; O105 4.89 11.56 14.21; Mn112 3.58 10.87 15.40; C113 3.57 14.33 16.59; C114 2.64 13.44 17.40; C115 3.16 13.29 18.83; N116 2.56 12.14 16.74; C117 1.59 11.27 16.93; C118 0.48 11.42 17.92; N119 1.69 10.19 16.12; C120 0.91 8.97 16.34; C121 -0.33 8.92 15.45; C122 1.81 7.77 16.08; H123 3.19 14.47 15.58; H124 3.66 15.31 17.05; H125 4.56 13.88 16.52; H126 1.65 13.91 17.44; H127 2.51 12.65 19.44; H128 4.15 12.84 18.82; H129 3.23 14.26 19.32; H130 -0.46 11.05 17.52; H131 0.70 10.85 18.83; H132 0.35 12.46 18.21; H133 0.58 8.93 17.39; H134 -0.92 8.03 15.66; H135 -0.96 9.80 15.58; H136 -0.04 8.87 14.39; H137 2.64 7.74 16.79; H138 2.23 7.83 15.07; H139 1.25 6.84 16.16; S140 5.50 9.59 16.72; H141 5.85 10.64 17.49; H142 6.26 10.02 15.70", "the saddle": "O97 5.00 8.16 13.91; O105 4.94 11.39 14.11; Mn112 3.91 10.12 15.07; C113 4.03 13.80 16.38; C114 3.14 12.95 17.28; C115 3.63 12.99 18.73; N116 3.11 11.59 16.76; C117 2.08 10.78 16.89; C118 0.96 11.00 17.87; N119 2.11 9.71 16.07; C120 1.25 8.55 16.31; C121 -0.04 8.63 15.49; C122 2.04 7.29 15.98; H123 3.67 13.78 15.35; H124 4.06 14.83 16.73; H125 5.05 13.40 16.37; H126 2.13 13.38 17.25; H127 3.00 12.39 19.39; H128 4.65 12.59 18.79; H129 3.65 14.01 19.11; H130 0.01 10.62 17.50; H131 1.19 10.46 18.80; H132 0.86 12.05 18.12; H133 0.98 8.51 17.37; H134 -0.67 7.76 15.69; H135 -0.62 9.53 15.72; H136 0.18 8.63 14.42; H137 2.91 7.20 16.62; H138 2.38 7.31 14.94; H139 1.42 6.40 16.10; S140 5.53 9.75 17.10; H141 4.47 10.74 17.16; H142 6.37 10.64 16.53", "the path's end": "O97 4.89 8.09 13.85; O105 4.86 11.51 14.24; Mn112 4.49 9.86 15.21; C113 4.15 14.66 15.80; C114 3.41 13.81 16.81; C115 4.21 13.67 18.10; N116 3.17 12.50 16.19; C117 2.44 11.48 16.66; C118 1.52 11.73 17.82; N119 2.54 10.30 16.05; C120 1.66 9.20 16.50; C121 0.30 9.23 15.80; C122 2.34 7.87 16.23; H123 3.59 14.76 14.87; H124 4.32 15.66 16.20; H125 5.13 14.22 15.57; H126 2.44 14.28 17.02; H127 3.69 13.06 18.85; H128 5.17 13.21 17.90; H129 4.38 14.66 18.54; H130 0.53 11.33 17.61; H131 1.90 11.21 18.70; H132 1.44 12.79 18.04; H133 1.50 9.28 17.58; H134 -0.37 8.49 16.24; H135 -0.19 10.21 15.86; H136 0.41 8.98 14.74; H137 3.28 7.77 16.78; H138 2.54 7.75 15.16; H139 1.69 7.04 16.52; S140 5.96 8.68 16.63; H141 3.79 12.28 15.40; H142 7.09 9.19 16.11"}, "notes_on_the_results": {"doubts": ["Another proposed path, which might be lower, came to nothing in DFT. It reacted in another way first.", "One of the potential's lowest adsorbed complexes reacted as DFT relaxed it, by this step or another, so there may be a way with no barrier, or a deeper well before the saddle."]}, "run_times": ["search for the lowest product with the learned potential PET-MAD and D3(BJ), 2 runs (142 to 167 atoms): 490 to 1,037 s each on 16 vCPUs (Intel Xeon).", "first guesses at the step's saddles with the learned potential PET-MAD and D3(BJ), 2 runs (142 to 167 atoms): 721 to 858 s each on 16 vCPUs (AMD EPYC, Intel Xeon).", "relaxations with a learned potential, and not DFT, 3 runs (114 to 142 atoms): 19 to 56 s each on one shared H100.", "checks of the proposed structures with the learned potential PET-MAD and D3(BJ), 3 runs (142 to 167 atoms): 192 to 1,014 s each on 8 vCPUs (AMD EPYC).", "r²SCAN+rVV10 relaxation in our DFT code, with the learned potential PET-MAD choosing the steps, 17 runs (112 to 142 atoms): 32 to 1,294 s each on 16 vCPUs (AMD EPYC, Intel Xeon).", "r²SCAN+rVV10 single point in our DFT code, with a search for lower electronic states, 20 runs (112 to 142 atoms): 43 to 370 s each on 16 vCPUs (AMD EPYC, AMD EPYC 9755, Intel Xeon, Intel Xeon 6975P-C).", "r²SCAN+rVV10 relaxation of a molecule in our DFT code, with the learned potential PET-MAD choosing the steps (55 atoms): 225 s on 16 vCPUs (AMD EPYC).", "r²SCAN+rVV10 single point of a molecule in our DFT code, with a search for lower electronic states (55 atoms): 365 s on 16 vCPUs (Intel Xeon).", "search for the step's paths with the learned potential PET-MAD and D3(BJ) (142 atoms): 11,268 s on 16 vCPUs (AMD EPYC).", "searches for saddles and their ends with a learned potential, and not DFT, 3 runs (142 atoms): 15 to 215 s each on one shared H100.", "turning groups about their bonds, with no energies: 3 s on 4 vCPUs (AMD EPYC).", "r²SCAN+rVV10 relaxation of a molecule in our DFT code, with the learned potential PET-MAD choosing the steps, 3 runs (3 to 28 atoms): 14 to 62 s each on 8 vCPUs (AMD EPYC).", "r²SCAN+rVV10 single point of a molecule in our DFT code, with a search for lower electronic states, 3 runs (3 to 28 atoms): 20 to 43 s each on 8 vCPUs (AMD EPYC).", "r²SCAN+rVV10 search for saddles and their ends in our DFT code, with the learned potential PET-MAD choosing the steps (142 atoms): 11,510 s on 16 vCPUs (AMD EPYC).", "rev-vdW-DF2 single point in our DFT code, with a search for lower electronic states, 2 runs (114 to 139 atoms): 96 to 190 s each on 16 vCPUs (Intel Xeon).", "RPBE single point in our DFT code, with a search for lower electronic states, 2 runs (114 to 139 atoms): 72 to 131 s each on 16 vCPUs (AMD EPYC, AMD EPYC 9755).", "HSE06-D3(BJ) single point in our DFT code, with a search for lower electronic states, 2 runs (114 to 139 atoms): 24 to 25 s each on one H100.", "ωB97M-V single point in our DFT code, with a search for lower electronic states, 2 runs (114 to 139 atoms): 45 to 49 s each on one H100.", "rev-vdW-DF2 single point of a molecule in our DFT code, with a search for lower electronic states, 2 runs (3 to 28 atoms): 12 to 62 s each on 8 vCPUs (AMD EPYC, Intel Xeon).", "RPBE single point of a molecule in our DFT code, with a search for lower electronic states, 2 runs (3 to 28 atoms): 6 to 24 s each on 8 vCPUs (AMD EPYC, Intel Xeon).", "HSE06-D3(BJ) single point of a molecule in our DFT code, with a search for lower electronic states (3 atoms): 11 s on 8 vCPUs (AMD EPYC).", "ωB97M-V single point of a molecule in our DFT code, with a search for lower electronic states (3 atoms): 30 s on 8 vCPUs (AMD EPYC).", "HSE06-D3(BJ) single point of a molecule in our DFT code, with a search for lower electronic states (28 atoms): 18 s on one H100.", "ωB97M-V single point of a molecule in our DFT code, with a search for lower electronic states (28 atoms): 17 s on one H100.", "rev-vdW-DF2 single points on 4 structures in our DFT code, with a search for lower electronic states (142 atoms): 295 s on 16 vCPUs (AMD EPYC).", "RPBE single points on 4 structures in our DFT code, with a search for lower electronic states (142 atoms): 280 s on 16 vCPUs (AMD EPYC).", "HSE06-D3(BJ) single points on 4 structures in our DFT code, with a search for lower electronic states (142 atoms): 98 s on one H100.", "ωB97M-V single points on 4 structures in our DFT code, with a search for lower electronic states (142 atoms): 167 s on one H100.", "r²SCAN+rVV10 force constants by finite differences in our DFT code, 5 runs (114 to 142 atoms): 908 to 3,484 s each on 16 vCPUs (AMD EPYC, AMD EPYC 9755, Intel Xeon, Intel Xeon 6975P-C).", "r²SCAN+rVV10 force constants by finite differences in our DFT code, 2 runs (3 to 28 atoms): 31 to 804 s each on 8 vCPUs (AMD EPYC, AMD EPYC 9755)."]}